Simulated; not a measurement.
{"property": "capture of carriers at a defect's level", "host": "4H-SiC", "formula": "SiC", "space_group": "P6_3mc", "defect": "Y on a site of Si", "symbol": "Y_Si", "level": "(0/-1)", "lies_on": "the quasi-cubic site of Si", "series": ["Capture at the levels of Y_Si in 4H-SiC", "Capture at the (0/-1) level of Y_Si in 4H-SiC, alone and with a neighbouring defect", "Capture at the (0/-1) level of defects on a site of Si in 4H-SiC", "Capture at the (0/-1) level of Y on a group-IV site, in several hosts"], "method": "Every value is calculated by DFT, and not measured, in our plane-wave PAW DFT code. Each is under its method's name: the screened hybrid HSE06; DD-r²SCAN, which is r²SCAN with a share of 1/ε∞ = 0.151 of unscreened exact exchange; the middle-range hybrid HISS; or plain r²SCAN, whose gap is too narrow. The cell has 160 sites, on r²SCAN's lattice, with a shifted 2×2×2 k-mesh and smooth cutoffs centred on 390 eV (HSE06, DD-r²SCAN, HISS and r²SCAN). Each charge's start came from a search of many sites, shapes and spins in r²SCAN and HSE06. HSE06 relaxed those starts. To find two states that a downhill path joins, one charge's structure is then given the other charge and relaxed. Each method relaxed both states at those spins, and followed each along the line through the minima, with closed shells kept unpolarised. Lower electronic states were searched for at both minima's structures, and not at the other points. The points take a looser SCF tolerance than the default, which moved a test's energy by under 0.2 meV. Where the carrier leaves its orbital on the defect, the difference of the two curves is extended as a straight line. Levels have Kumagai and Oba's correction (Phys. Rev. B 89, 195205), and count from that method's own band edges. The ions beyond the cell are added, as a second vibration that a point charge displaces, to the relaxation energies, Huang–Rhys factors, light, barriers and cross-sections. Cross-sections follow Alkauskas, Yan and Van de Walle (Phys. Rev. B 90, 075202), on each method's anharmonic curves. All take HSE06's electron–phonon coupling with the bands within 26 meV of the edge, uncorrected for the cell's charge, and a point charge's Sommerfeld factor at HSE06's harmonic mean mass. That analysis is by our own code. There is no spin–orbit coupling, dispersion term, vibrational entropy or narrowing of the gap by vibrations.", "lab_check": {"result": "This kind missed most of the marks that were set before it was compared with measurements. Only its levels passed. The figures are HSE06's, mostly for Si, Ge and GaN, and no gate oxide or silicon nitride was checked.", "levels": "Passed in HSE06 and DD-r²SCAN, and missed in the other two. 55 of 57 were found, and missed by 0.13 eV on average (10% of the gap), and by up to 0.67. DD-r²SCAN's missed by 0.13, HISS's by 0.18 and r²SCAN's by 0.28. Differences within a host missed by 0.14 eV, which is 90% of their mean size, though those over 0.2 eV had the right sign in 93% of pairs. The only three in oxides (Ga₂O₃ and ZnO) were all about 0.4 eV too shallow (34 to 71% of their depth). HSE06's gaps of GaN and AlN are 8% too narrow, and the other hybrids' 5 to 16% too wide. Oxides' gaps may be further off.", "relaxation_energies": "Missed. 20 were too large by 0.17 eV on average (53% of the measured mean), as an offset and not a factor, and the other hybrids' were larger still. In GaN about 0.07 eV of that comes from how the measured ones are defined. Changes within a host were good to 28%, and those over 0.1 eV had the right sign in 96% of pairs. Ten phonon energies were 37% too low, largely as they leave out the ions beyond the cell.", "light": "Missed. All 16 energies were too low, by 0.45 eV on average (17%; DD-r²SCAN's missed by 12% and HISS's by 11%) and by up to 1.3 in ZnO, though changes over 0.2 eV within a host all had the right sign. Ten widths in GaN were within 11% on average, but their order was unreliable.", "cross_sections": "Missed badly. 30 of 44 got a value. The 16 that release under three times their relaxation energy were off by a median factor of 10, and by up to 10⁵. The other 14 were off by a median factor of about 6,000, and by up to 10¹⁰ or more, nearly all too low, as were all 7 at attractive centres.", "barriers": "Missed. The cross-sections' own had a value for only 11, which missed by 0.02 eV on average, or as much as their size. Of the 16 classical barriers on the curves, 8 were under 0.1 eV, and the rest were 0.12 to 2.3 eV. So a high barrier or a small cross-section here doesn't show that the real capture is slow."}, "known_error": "A random sample, of 69 levels of 25 defects, was repeated in HSE06 in a cell about twice as large, at one k-point. In gaps over 2 eV the levels moved by 0.3% of the gap on average, the relaxation energies by 1.5% of their mean and the barriers by 5% of theirs. In narrower gaps those were 1.3%, 7% and 27%, the last mostly in a few cases. Cross-sections typically moved under twofold, but at worst by over 10⁵ (in Ge). By the later, fuller set of those repeats, about one in nine distances between the minima, and one in seven Huang–Rhys factors, moved by 10% or more. Searching 26 crossings in all coordinates changed their barriers by about 20% of their mean, and lowered 5 by over 0.1 eV. In a small cell, VASP's HSE06 repeated 172 sums of the two relaxation energies to 0.3% of their mean in the wider gaps, and to 0.5% in the narrower. In one more it ended in another electronic state, and was 55% higher. A barrier that rests on an extended curve is rough. Searching 47 defects again, with three times the random moves, found a state that was over 0.1 eV lower at 5 of their 154 stable charges (3%), all in oxides.", "definitions": "Q is the mass-weighted distance along the straight line from the higher charge's minimum (x = 0) to the lower's (x = 1). A charge's relaxation energy is its energy at the other's structure above its own minimum. Its phonon energy is from the cell's curvature along Q about that minimum, and its Huang–Rhys factor counts the phonons in its relaxation. A barrier on the curves is the least classical energy at which the two states meet, with the carrier at its band's edge. Tunnelling or a crossing off the line can make a real activation energy far lower, and a repulsive centre's field adds to it. Marcus's is (released − λ)²/4λ, for the mean relaxation energy λ, where the two are within twofold. A capture is inverted if it releases more than the final charge's relaxation energy. Light's energies are vertical ones, between the level and that band's edge. They're given where they lie in the gap and both charges keep the carrier on the defect, and don't show that it glows. A width is at half height, for a Gaussian. It takes one vibration along the line for all those in the cell, and so is narrower than they would give wherever soft and stiff ones both take part. A cross-section is for direct capture by many phonons alone, into one final structure, and is the coefficient over √(3kT/m), with the density-of-states mass. It leaves out capture through excited or hydrogen-like states, other vibrations, Auger capture and light, so a real one can be far larger. The carrier is taken to be in its band, though many oxides trap holes by themselves. A host's atom between the sites, with an empty site beside it, has sometimes just swung aside by about 1 Å, with its bonds whole. A small v is a vacancy.", "band_gap_eV": {"HSE06": 3.14, "DD-r²SCAN": 3.5, "HISS": 3.68, "r²SCAN": 2.61}, "level_above_valence_band_eV": {"HSE06": 0.78, "DD-r²SCAN": 0.96, "HISS": 1.05, "r²SCAN": 0.52}, "distance_between_the_minima_u½Å": {"HSE06": 1.62, "DD-r²SCAN": 1.6, "HISS": 1.57, "r²SCAN": 1.51}, "longest_move_of_an_atom_Å": {"HSE06": 0.15, "DD-r²SCAN": 0.15, "HISS": 0.14, "r²SCAN": 0.14}, "part_of_each_relaxation_energy_from_ions_beyond_the_cell_eV": 0.09, "states": [{"charge": 0, "net_spin_μB": 1, "structure_in_HSE06": "One Y lies on a 4-fold site of Si, with 5 C at 2.21 to 2.92 Å.", "relaxation_energy_eV": {"HSE06": 0.41, "DD-r²SCAN": 0.45, "HISS": 0.52, "r²SCAN": 0.26}, "phonon_energy_meV": {"HSE06": 34, "DD-r²SCAN": 36, "HISS": 39, "r²SCAN": 31}, "Huang_Rhys_factor": {"HSE06": 10.0, "DD-r²SCAN": 11.0, "HISS": 12.0, "r²SCAN": 6.4}}, {"charge": -1, "net_spin_μB": 0, "structure_in_HSE06": "One Y lies on a 4-fold site of Si, with 5 C at 2.21 to 3.00 Å.", "relaxation_energy_eV": {"HSE06": 0.47, "DD-r²SCAN": 0.49, "HISS": 0.54, "r²SCAN": 0.4}, "phonon_energy_meV": {"HSE06": 35, "DD-r²SCAN": 37, "HISS": 40, "r²SCAN": 34}, "Huang_Rhys_factor": {"HSE06": 12.0, "DD-r²SCAN": 12.0, "HISS": 12.0, "r²SCAN": 9.9}}], "electron_capture": {"reaction": "Y_Si(0) + e⁻ → Y_Si(-1)", "centre": "neutral", "energy_released_eV": {"HSE06": 2.36, "DD-r²SCAN": 2.54, "HISS": 2.63, "r²SCAN": 2.09}, "barrier_on_the_curves_eV": {"DD-r²SCAN": "over 2.5", "HISS": "over 2.5"}, "Marcus's_barrier_eV": {"HSE06": 2.07, "DD-r²SCAN": 2.28, "HISS": 2.07, "r²SCAN": 2.36}, "emitted_light_eV": {"HSE06": 1.88, "DD-r²SCAN": 2.05, "HISS": 2.09, "r²SCAN": 1.7}, "its_width_at_0_K_eV": {"HSE06": 0.37, "DD-r²SCAN": 0.38, "HISS": 0.39, "r²SCAN": 0.35}, "absorbed_light_that_frees_the_carrier_eV": {"HSE06": 2.77, "DD-r²SCAN": 2.99, "HISS": 3.15, "r²SCAN": 2.35}, "doubts_on_the_cross_section": "In HSE06 the capture releases over three times its relaxation energy, where one vibration gives far too little, and other routes usually take over.", "direct_multiphonon_cross_section_at_300_K_cm²": {"HSE06": "under 1e-24", "DD-r²SCAN": "under 1e-24", "HISS": "under 1e-24", "r²SCAN": "under 1e-24"}, "in_HSE06": {"coupling_eV_per_u½Å": 0.02, "coupling_taken_at": "Y_Si(-1)", "Sommerfeld_factor_at_300_K": 1.0}}, "hole_capture": {"reaction": "Y_Si(-1) + h⁺ → Y_Si(0)", "centre": "attractive", "energy_released_eV": {"HSE06": 0.78, "DD-r²SCAN": 0.96, "HISS": 1.05, "r²SCAN": 0.52}, "barrier_rests_on_an_extended_curve_in": "HSE06, DD-r²SCAN, HISS and r²SCAN", "Marcus's_barrier_eV": {"HSE06": 0.07, "DD-r²SCAN": 0.13, "HISS": 0.13, "r²SCAN": 0.03}, "emitted_light_eV": {"HSE06": 0.37, "DD-r²SCAN": 0.52, "HISS": 0.53, "r²SCAN": 0.25}, "its_width_at_0_K_eV": {"DD-r²SCAN": 0.33, "HISS": 0.38}, "absorbed_light_that_frees_the_carrier_eV": {"HSE06": 1.26, "DD-r²SCAN": 1.45, "HISS": 1.59, "r²SCAN": 0.91}, "doubts_on_the_cross_section": "An attractive centre often captures much faster through its hydrogen-like states.", "direct_multiphonon_cross_section_at_300_K_cm²": {"HSE06": 9.1e-15, "DD-r²SCAN": 2.2e-15, "HISS": 3.6e-15, "r²SCAN": 1.5e-14}, "its_range_among_the_hybrids_in_decades": 0.6, "in_HSE06": {"coupling_eV_per_u½Å": 0.023, "coupling_taken_at": "Y_Si(0)", "Sommerfeld_factor_at_300_K": 13.0, "coefficient_at_300_K_cm³_per_s": 8.3e-08, "cross_section_cm²": {"150 K": 1.3e-14, "450 K": 8.6e-15}, "its_activation_energy_near_300_K_eV": -0.01}}, "agreement_between_methods": {"the_level_lies": {"in the gap's lower half": "HSE06, DD-r²SCAN, HISS and r²SCAN"}, "the_lower_barrier_on_the_curves_is": {"the hole's": "HSE06, DD-r²SCAN, HISS and r²SCAN"}, "the_electron's_capture_is": {"inverted": "HSE06, DD-r²SCAN, HISS and r²SCAN"}, "the_hole's_capture_is": {"inverted": "HSE06, DD-r²SCAN, HISS and r²SCAN"}, "range_of_λ_among_the_hybrids_as_percent_of_its_mean": 19}, "atoms_in_HSE06": {"orbital_that_takes_the_carrier": "By Löwdin's projections at x = 0.5 and one k-point, which can make like atoms differ, it has 47% on C3 (mostly p), 12% on Y1 (mostly d) and 6% on C7 (mostly p), and 6% on the half of the atoms that is furthest from the defect.", "bonds_and_near_distances_that_change_most_Å_from_0_to_-1": ["C5–Y1 2.925 → 3.004", "Si1–C3 1.877 → 1.817", "C3–Si3 1.863 → 1.815", "C3–Si2 1.861 → 1.817", "Si2–C6 1.877 → 1.904", "C5–Si4 1.943 → 1.917"], "columns": "atom | place at x = 0, in Å from the defect's middle | move to x = 1, in Å | moments at x = 0 and 1, in μB | Bader charges likewise", "nearest_atoms": ["Y1 | 0.00 0.00 0.00 | 0.00 -0.11 0.06 | 0.12 0.00 | 1.85 1.84", "C1 | -1.79 -1.16 -0.57 | -0.04 -0.01 -0.03 | 0.02 0.00 | -2.76 -2.79", "C2 | 1.79 -1.15 -0.57 | 0.04 -0.01 -0.03 | 0.02 0.00 | -2.76 -2.79", "C3 | 0.01 2.14 -0.64 | 0.00 -0.15 0.04 | 0.46 0.00 | -2.34 -2.79", "C4 | 0.01 -0.12 2.25 | 0.00 0.01 0.06 | 0.00 0.00 | -2.78 -2.80", "C5 | 0.01 -0.10 -2.92 | 0.00 -0.01 -0.02 | 0.02 0.00 | -2.81 -2.83", "Si1 | 0.01 1.75 -2.47 | 0.00 -0.01 0.07 | 0.04 0.00 | 2.85 2.86", "Si2 | -1.60 2.63 0.16 | 0.07 -0.02 -0.04 | 0.03 0.00 | 2.86 2.87", "Si3 | 1.62 2.65 0.16 | -0.06 -0.03 -0.04 | 0.03 0.00 | 2.86 2.87", "C6 | -1.53 2.55 2.04 | 0.00 0.01 -0.01 | 0.00 0.00 | -2.86 -2.86", "C7 | -1.55 4.37 -0.49 | -0.01 0.00 0.01 | 0.06 0.00 | -2.82 -2.87", "Si4 | 0.01 -0.11 -4.87 | 0.00 0.00 0.01 | 0.00 0.00 | 2.83 2.84"]}, "curves_in_HSE06": {"columns": "x | Q in u½Å | the cell's energy in eV above its own minimum, of Y_Si(0) | of Y_Si(-1). Brackets mark a point that the curve leaves out, as one charge's electrons are changing their state there or before it, and a dash one that wasn't obtained.", "points": ["-2.63 | -4.26 | 2.588 | 4.603", "-1.92 | -3.11 | 1.395 | 3.084", "-1.26 | -2.04 | 0.602 | 1.898", "-0.62 | -1.01 | 0.147 | 0.999", "0.00 | 0.00 | 0.000 | 0.385", "0.25 | 0.40 | 0.022 | 0.217", "0.50 | 0.81 | 0.087 | 0.097", "0.75 | 1.21 | 0.191 | 0.024", "1.00 | 1.62 | 0.323 | 0.000", "1.60 | 2.59 | (0.475) | 0.141", "2.24 | 3.63 | – | 0.599", "2.89 | 4.69 | – | 1.398", "3.59 | 5.81 | – | 2.597"]}, "host_crystal": {"primitive_cell_Å": ["3.0779 0.0000 0.0000", "-1.5390 2.6655 0.0000", "0.0000 0.0000 10.0772"], "supercell_matrix": [[0, 4, 0], [2, -1, -1], [-5, -2, 0]], "nearest_image_Å": 12.3, "means_over_directions_in_r²SCAN": {"optical_permittivity": 6.64, "static_permittivity": 10.0, "mean_longitudinal_optical_phonon_meV": 121}, "masses_of_one_band_and_valley_in_HSE06": {"electron": {"density_of_states": 0.35, "harmonic_mean": 0.34}, "hole": {"density_of_states": 1.6, "harmonic_mean": 0.68}}}, "run_times": ["HSE06 relaxation and search for lower electronic states in our DFT code, 3 runs (160 atoms): 23 to 32 s each on one H100.", "HSE06 in our DFT code: both charges' relaxations, the points of both curves, and the searches for lower electronic states (160 atoms): 164 s on one H100.", "HSE06 relaxation of the perfect supercell, and band edges in the primitive cell, in our DFT code (160 atoms): 12 s on one H200.", "HSE06 electron–phonon couplings with the band edges in our DFT code (160 atoms): 103 s on one H100.", "DD-r²SCAN in our DFT code: both charges' relaxations, the points of both curves, and the searches for lower electronic states (160 atoms): 198 s on one H100.", "DD-r²SCAN relaxation of the perfect supercell, and band edges in the primitive cell, in our DFT code (160 atoms): 15 s on one H100.", "HISS in our DFT code: both charges' relaxations, the points of both curves, and the searches for lower electronic states (160 atoms): 211 s on one H100.", "HISS relaxation of the perfect supercell, and band edges in the primitive cell, in our DFT code (160 atoms): 33 s on one H200.", "r²SCAN in our DFT code: both charges' relaxations, the points of both curves, and the searches for lower electronic states (160 atoms): 915 s on 32 vCPUs (AMD EPYC 9755).", "r²SCAN relaxation of the perfect supercell, and band edges in the primitive cell, in our DFT code (160 atoms): 17 s on 32 vCPUs (AMD EPYC)."]}